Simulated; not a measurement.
{"formula": "SrMnAl11", "space_group": "C2/m", "property": "magnetic moments under pressure", "method": {"name": "r²SCAN, from cells of slightly less and more volume with the shape and atoms relaxed, at 0 K", "program": "dft", "known_error": "In our tests of r²SCAN on three strongly magnetic metals, the net moment's fall with pressure was within 12% of the measured one in two of them, but three times too small in YFe₂, and in 29 crystals whose d ln m/d ln V was 1 or more, another meta-GGA found no magnetic order in half, and typically differed by a factor of two in the rest."}, "notes": ["The remaining notes are on the crystal's structure and ground state.", "r²SCAN can give a metal moments that are too large, or that the real one lacks, and can choose the wrong order."], "values": {"log_moment_slope_with_log_volume": 1.49, "hydrostatic_bulk_modulus_GPa": 70.3}, "structure": {"cell": {"a": 5.235, "b": 12.893, "c": 7.193, "beta": 110.56}, "sites": [["Sr", "2a", 0, 0, 0], ["Mn", "2d", 0, 0.5, 0.5], ["Al", "2c", 0, 0, 0.5], ["Al", "4e", 0.25, 0.25, 0], ["Al", "8j", 0.1108, 0.3873, 0.2361], ["Al", "8j", 0.1884, 0.1746, 0.3606]], "relaxed_in": "r²SCAN", "starting_structure": "a calculated one from the Alexandria database"}, "ground_state": {"method": "r²SCAN", "program": "dft", "energy_above_hull_meV_per_atom": 41, "magnetic_order": "antiferromagnetic"}, "notes_on_the_results": {"notes": ["With 2% less and more volume (steps of 0.02 in ln V), and the shape and atoms relaxed, in the same magnetic order, the pressure changes by +1.47 and −1.34 GPa, which is a bulk modulus of 70.3 GPa. Each 1% of volume changes a by 0.26%, b by 0.26% and c by 0.44%, and the angles too.", "The integral of the spin density's size, which is 0.32 μB per atom, changes by −3.15% when squeezed and by +2.82% when stretched, so d ln m/d ln V is 1.49."]}, "run_times": {"this_property": ["r²SCAN relaxation in a fixed cell, 7 runs (26 atoms, 210 k-points, spin-polarised): from 30 s (3 steps) to 65 s (2 steps) on 16 vCPUs, summing to 5.0 min."]}}